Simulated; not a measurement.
{"formula": "NiPdGe", "space_group": "P4/nmm", "property": "a calculation that gave no result", "of": {"calculation": "a search for hops in a learned potential", "settings": {"ion": "Ni", "by": "vacancy"}}, "method": {"name": "a search for hops in a learned potential, for the crystal as relaxed in r²SCAN", "program": "UPET 0.3.1, and the DFT code"}, "caution": "The crystal's structure or ground state is in some doubt; see the notes after the results.", "structure": {"origin_choice": 2, "cell": {"a": 3.609, "c": 6.214}, "sites": [["Ni", "2a", 0.75, 0.25, 0], ["Pd", "2c", 0.25, 0.25, 0.3604], ["Ge", "2c", 0.25, 0.25, 0.7561]], "relaxed_in": "r²SCAN", "starting_structure": "a calculated one from the Materials Project"}, "ground_state": {"method": "r²SCAN", "program": "dft", "energy_above_hull_meV_per_atom": 0, "magnetic_order": "none"}, "notes_on_the_results": {"notes": ["No barrier is given for Ni by vacancies in all three directions, since the lowest path that was found between Ni's own sites needs a hop of 6.21 Å, while Ge's lie 2.36 Å from them, so that a cycle of jumps through those, which isn't tried, may be lower. So DFT had no sound path to calculate. The search ran in the learned potential PET-MAD, in a supercell of 48 atoms that repeats every 9.5 Å, with the crystal's lattice held. The vacancy and its saddles were then relaxed again in a cell of 288 atoms (16.1 Å), whose energies are given. Energies are counted from the vacancy's lowest form. The hops are one of 2.55 Å along ⟨110⟩, with its saddle at 1.28 eV; one of 6.21 Å along c, at 3.13 eV; one of 3.61 Å along a, at 3.40 eV. As the potential relaxes them, without DFT, the hops that it followed to a saddle cross the crystal in all three directions at 3.13 eV, which fails a check and may be far off. That figure doesn't count as a value. Every barrier, place, length and energy here, but the perfect crystal's, comes from structures that the learned potential relaxed and DFT didn't. In the supercell the potential has 1.30 eV for the saddle that limits its own easiest path, and on the same structures, with no atom moved, a second potential, PET-OMat, has 1.43 eV.", "The remaining notes are on the crystal's structure and ground state.", "Learned potentials relaxed some other structures of this formula and put them higher, and DFT didn't calculate them, so one may still be lower."]}, "run_times": {"this_calculation": ["The learned potential PET-MAD, relaxations and nudged elastic bands for a vacancy's hops, then single points of the smaller cell in PET-OMat (47 atoms, at least 3 paths, minima and saddles relaxed again with 287 atoms): 8.9 min on 16 vCPUs (AMD EPYC)."]}}